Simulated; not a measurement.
{"formula": "NiAsO4", "space_group": "I4_1md", "property": "infrared spectrum", "method": {"name": "r²SCAN+U (U = 2.4 eV on Ni), from the harmonic vibrations at Γ and the Born charges, with those charges from Berry phases, and with the electronic permittivity in HSE06", "program": "dft", "known_error": "In our tests of r²SCAN on 200 measured infrared and Raman lines of 41 crystals, half of the frequencies were within 1.6% and nine in ten within 7%, soft ones worst, but no intensity was compared with a measurement; none of those tests was on a magnet."}, "notes": ["In our tests HSE06's electronic permittivity was 5% below the measured one in MnO, and 7 to 25% below PBEsol+U's in four oxides.", "By symmetry, the optical modes are 6B1 + 2B2, seen in Raman spectra alone; 5A1 + 9E, seen in both Raman and infrared spectra; and 2A2, seen in neither.", "Only a few kinds of bond are examined in naming a mode's motion, so it may also stretch others.", "The lines are at their harmonic, transverse frequencies. Stability away from Γ wasn't calculated. Intensities are areas, averaged over directions and for a mole of the formula as it's written. A relative one has the largest as 100, and is null where symmetry forbids the line. Brackets give the direction of the field that is absorbed. Only the main shares of the kinetic energy are given.", "The remaining notes are on the crystal's structure and ground state.", "In our tests on oxides, the gap in r²SCAN with a U missed measured ones by 0.5 eV on average, and was about as often too wide as too narrow.", "r²SCAN+U can choose the wrong magnetic order, or give one to a crystal that really has none."], "structure": {"cell": {"a": 6.273, "c": 5.7}, "sites": [["Ni", "4a", 0, 0, 0], ["As", "4a", 0, 0, 0.4881], ["O", "8b", 0, 0.188, 0.254], ["O", "8b", 0, 0.1901, 0.732]], "relaxed_in": "r²SCAN+U (U = 2.4 eV on Ni)", "starting_structure": "a calculated one from the Alexandria database"}, "values": {"infrared_active_lines": 14, "strongest_line_cm-1": 528, "its_intensity_km_per_mol": 1090, "total_intensity_km_per_mol": 4250, "highest_polar_longitudinal_frequency_cm-1": 784, "lines": [{"frequency_cm-1": 141, "symmetry": "B2", "relative_intensity": null, "raman_active": true, "kinetic_energy": "O 100%"}, {"frequency_cm-1": 180, "symmetry": "E (⊥ c)", "relative_intensity": 75, "raman_active": true, "kinetic_energy": "As 55%, Ni 25%, O 20%"}, {"frequency_cm-1": 220, "symmetry": "E (⊥ c)", "relative_intensity": 5, "raman_active": true, "kinetic_energy": "As 44%, O 40%, Ni 17%"}, {"frequency_cm-1": 224, "symmetry": "B1", "relative_intensity": null, "raman_active": true, "kinetic_energy": "As 50%, Ni 38%"}, {"frequency_cm-1": 284, "symmetry": "A2", "relative_intensity": null, "raman_active": false, "kinetic_energy": "O 100%"}, {"frequency_cm-1": 301, "symmetry": "E (⊥ c)", "relative_intensity": 53, "raman_active": true, "kinetic_energy": "Ni 54%, O 45%"}, {"frequency_cm-1": 315, "symmetry": "B2", "relative_intensity": null, "raman_active": true, "kinetic_energy": "O 100%"}, {"frequency_cm-1": 323, "symmetry": "E (⊥ c)", "relative_intensity": 5, "raman_active": true, "kinetic_energy": "O 42%, Ni 36%, As 21%"}, {"frequency_cm-1": 333, "symmetry": "E (⊥ c)", "relative_intensity": 13, "raman_active": true, "kinetic_energy": "O 54%, As 27%, Ni 19%"}, {"frequency_cm-1": 397, "symmetry": "B1", "relative_intensity": null, "raman_active": true, "kinetic_energy": "Ni 50%, As 36%"}, {"frequency_cm-1": 414, "symmetry": "A2", "relative_intensity": null, "raman_active": false, "kinetic_energy": "O 100%"}, {"frequency_cm-1": 421, "symmetry": "A1 (∥ c)", "relative_intensity": 4, "raman_active": true, "kinetic_energy": "Ni 52%, As 40%"}, {"frequency_cm-1": 505, "symmetry": "E (⊥ c)", "relative_intensity": 0, "raman_active": true, "kinetic_energy": "O 97%", "motion": "stretches Ni–O"}, {"frequency_cm-1": 528, "symmetry": "A1 (∥ c)", "relative_intensity": 100, "raman_active": true, "kinetic_energy": "O 85%", "motion": "stretches As–O"}, {"frequency_cm-1": 540, "symmetry": "E (⊥ c)", "relative_intensity": 27, "raman_active": true, "kinetic_energy": "O 95%", "motion": "stretches As–O"}, {"frequency_cm-1": 581, "symmetry": "B1", "relative_intensity": null, "raman_active": true, "kinetic_energy": "O 88%", "motion": "stretches Ni–O"}, {"frequency_cm-1": 595, "symmetry": "A1 (∥ c)", "relative_intensity": 55, "raman_active": true, "kinetic_energy": "O 80%, Ni 16%", "motion": "stretches Ni–O"}, {"frequency_cm-1": 616, "symmetry": "B1", "relative_intensity": null, "raman_active": true, "kinetic_energy": "O 90%", "motion": "stretches Ni–O"}, {"frequency_cm-1": 639, "symmetry": "E (⊥ c)", "relative_intensity": 4, "raman_active": true, "kinetic_energy": "O 92%", "motion": "stretches As–O"}, {"frequency_cm-1": 643, "symmetry": "A1 (∥ c)", "relative_intensity": 28, "raman_active": true, "kinetic_energy": "O 99%", "motion": "stretches As–O and Ni–O"}, {"frequency_cm-1": 669, "symmetry": "E (⊥ c)", "relative_intensity": 13, "raman_active": true, "kinetic_energy": "O 83%", "motion": "stretches Ni–O"}, {"frequency_cm-1": 751, "symmetry": "B1", "relative_intensity": null, "raman_active": true, "kinetic_energy": "O 97%", "motion": "stretches As–O"}, {"frequency_cm-1": 765, "symmetry": "B1", "relative_intensity": null, "raman_active": true, "kinetic_energy": "O 99%", "motion": "stretches As–O and Ni–O"}, {"frequency_cm-1": 773, "symmetry": "A1 (∥ c)", "relative_intensity": 8, "raman_active": true, "kinetic_energy": "O 96%", "motion": "stretches As–O and Ni–O"}]}, "ground_state": {"method": "r²SCAN+U", "program": "dft", "energy_above_hull_meV_per_atom": 104, "magnetic_order": "ferromagnetic"}, "notes_on_the_results": {"notes": ["The Born charges, as means over directions and each element's atoms, are 1.46 for Ni, 4.93 for As and −1.60 for O. A line's dipole needn't follow from the mean Born charges, since their principal values run from 0.24 to 2.15 for Ni, from 1.53 to 6.85 for As and from −3.01 to 0.10 for O."]}, "run_times": {"this_property": ["r²SCAN+U finite-difference Γ-point phonons with their ground state (12 atoms, 7×7×7 k-mesh, spin-polarised): 5.0 min on 16 vCPUs (Intel Xeon).", "r²SCAN+U single point with Berry-phase polarisation, 5 runs (12 atoms, 7×7×7 k-mesh, spin-polarised): 30 to 46 s each on 4 vCPUs (Intel Xeon), summing to 3.5 min.", "r²SCAN+U single point with Berry-phase polarisation, 10 runs (12 atoms, 7×7×7 k-mesh, spin-polarised): 19 to 43 s each on 16 vCPUs (Intel Xeon), summing to 4.8 min.", "HSE06 single point (12 atoms, 4×4×4 k-mesh, spin-polarised): 63 s on 16 vCPUs (Intel Xeon).", "HSE06 DFPT permittivity and Born charges with their ground state (12 atoms, 4×4×4 k-mesh, further k-points of its own for the field's response, spin-polarised): 3.0 min on 16 vCPUs (AMD EPYC).", "Together these used 3.9 vCPU-hours."]}}